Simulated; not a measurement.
{"formula": "CuSb2Xe4F20", "space_group": "I-4", "property": "Bader charges", "method": {"name": "r²SCAN+U+rVV10 (U = 3 eV on Cu), with Bader's analysis of the density", "program": "our DFT code", "known_error": "In our tests on over 100 crystals, our DFT code's and VASP's mean charges of an element differed by 0.01 e in the median, and by about 0.3 e at most, in perchlorates, where our DFT code's match a calculation with all the electrons."}, "notes": ["Sites are numbered by element in the order of the structure's list, and are given only where an element's atoms differ by 0.05 e or more.", "A Bader charge is not an oxidation state: in a salt it's usually smaller, and in an alloy it also counts how the atoms share the space.", "Our own script averages the atoms' charges, and gives any maximum of the density on a bond between two like atoms of a non-metal or metalloid to those atoms.", "The values leave out spin–orbit coupling.", "The remaining notes are on the crystal's structure and ground state.", "In our tests on five chlorides and bromides, the gap in r²SCAN with a U was up to 1.5 eV too narrow. We have tested no fluoride, whose gap may be several eV too narrow.", "With spin–orbit coupling a gap in r²SCAN+U+rVV10 is usually too narrow, so it needn't be nearer the real one than the gap without.", "r²SCAN+U+rVV10 can choose the wrong magnetic order, or give one to a crystal that really has none."], "caution": "The crystal's structure or ground state is in some doubt; see the notes after the results.", "values": {"mean_charges_e": {"Cu": 1.48, "Sb": 3.4, "Xe": 1.29, "F": -0.67}, "charges_of_unlike_sites_e": {"F1": -0.74, "F2": -0.74, "F3": -0.62, "F4": -0.71, "F5": -0.73, "F6": -0.56}, "mean_basin_volumes_Å3": {"Cu": 8.7, "Sb": 8.2, "Xe": 31.6, "F": 15.6}}, "structure": {"cell": {"a": 10.735, "c": 8.233}, "sites": [["Cu", "2a", 0, 0, 0], ["Sb", "2b", 0, 0, 0.5], ["Sb", "2c", 0, 0.5, 0.25], ["Xe", "8g", 0.1552, 0.2728, 0.8677], ["F", "4e", 0, 0, 0.267], ["F", "4f", 0, 0.5, 0.0192], ["F", "8g", 0.0263, 0.1765, 0.0164], ["F", "8g", 0.0507, 0.1683, 0.503], ["F", "8g", 0.117, 0.6316, 0.2557], ["F", "8g", 0.1365, 0.7682, 0.7755]], "relaxed_in": "r²SCAN+U+rVV10 (U = 3 eV on Cu)", "starting_structure": "a measured one from the Crystallography Open Database"}, "ground_state": {"method": "r²SCAN+U+rVV10", "program": "our DFT code", "energy_above_hull_meV_per_atom": 0, "magnetic_order": "ferromagnetic", "kind_of_order_is_decided_in_this_method": false}, "notes_on_the_results": {"notes": ["The basins leave out 2% of the cell, where the density is under 0.001 electrons per bohr³.", "The remaining notes are on the crystal's structure and ground state.", "Its volume ends 7% smaller than in the measured structure from which it began. The calculation leaves out thermal and zero-point expansion.", "The magnetic order is undecided, since the lowest states are too close to rank with confidence. The spins lie 8.2 Å or more apart and hardly couple, so they would be paramagnetic at all but the lowest temperatures."]}, "run_times": {"this_property": ["Our DFT code, r²SCAN+U+rVV10 single point with Bader charges (27 atoms, 96 k-points, spin-polarised): 93 s on 16 vCPUs (AMD EPYC)."]}}